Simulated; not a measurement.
{"formula": "Ba2LaSbO6", "space_group": "R-3", "property": "point defect", "of": {"defect": "La on Ba's site"}, "method": {"name": "r²SCAN supercell at one k-point, searched from several starting structures in PBEsol, relaxed in VASP, given its energies by single points in our DFT code, corrected for its size, and set against HSE06's band edges", "program": "VASP 6.6.1 for the supercells' structures, with our DFT code for their energies, our DFT code for the band edges and the permittivity, and pydefect 0.10.1 for the correction", "known_error": "This sort of defect wasn't checked systematically, but donors' levels deeper than 0.1 eV were 0.4 eV from measured ones on average, and anion vacancies' 0.6 eV; formation energies were 0.5 eV off for Schottky and Frenkel pairs, nearly all in halides, and a like calculation of neutral oxygen vacancies was 0.8 eV off. All those tests but the oxygen vacancies' had VASP's energies for the supercells, and not our DFT code's. The cells weren't relaxed again in our DFT code, which would usually change the energies only slightly."}, "notes": ["Charges from +1 to −1 were calculated, in a supercell of 60 atoms whose images lie 10.5 Å apart. There, at one mean-value k-point, away from Γ, VASP relaxed twelve defect structures with PBEsol, and then, with r²SCAN, the best at each charge that the defect held. A relaxation stops, often at its first step in the second functional, once it is predicted to gain under 4 meV more in the first or 8 meV in the second, and that gain is counted. One that runs out of steps may have up to 50 meV left. The size correction (after Kumagai and Oba) uses a static permittivity of 20 to 27 by axis.", "This La has its usual valence at a charge of +1, so at −1 the last electrons may be trapped on the host's atoms beside it. Only the nearest neighbours are listed, so longer bonds may be left out. HSE06 often makes so wide a gap too narrow, by a few tenths of an eV or, in the widest, by over 2 eV, so levels may lie further from one edge or both than is given, and one just inside the true gap may be missed. The edges' error also passes into the formation energies of charged states, and of those with a shallow or localised carrier.", "The remaining notes are on the crystal's structure and ground state.", "The gap in r²SCAN is typically 20 to 30% too narrow, by our tests."], "caution": "Some of these results are doubtful; see the notes after them.", "values": {"host_band_gap_eV": 5.85, "stable_charges": [1, -1], "further_charges_may_be_stable": true, "transition_levels": [{"charges": "+1/-1", "above_valence_band_eV": 4.32, "below_conduction_band_eV": 1.53}], "formation_energy_with_fermi_level_at_valence_band_top_eV": {"+1": -2.24, "-1": 6.41}, "formation_energy_with_fermi_level_in_mid_gap_eV": 0.69, "growth_for_these_energies": {"favours_the_defect": "most", "chemical_potentials_from_elements_at_0_K_eV": {"La": -4.94, "Ba": -3.31}, "in_equilibrium_with": ["elemental Sb", "solid La₂O₃ from the Materials Project", "solid La₃SbO₇ from the Materials Project"]}, "opposite_growth": {"chemical_potentials_from_elements_at_0_K_eV": {"La": -8.21, "Ba": -4.42}, "in_equilibrium_with": ["O₂ gas at 1000 K and 1 bar", "solid Ba₅Sb₂O₁₀ (structure by analogy)", "solid BaO from the Materials Project"], "adds_to_formation_energy_eV": 2.16}}, "structure": {"cell": {"a": 6.14, "c": 14.852}, "sites": [["Ba", "6c", 0, 0, 0.2517], ["La", "3a", 0, 0, 0], ["Sb", "3b", 0, 0, 0.5], ["O", "18f", 0.031, 0.4669, 0.2441]], "relaxed_in": "r²SCAN", "starting_structure": "a calculated one from the Materials Project"}, "ground_state": {"method": "r²SCAN", "program": "our DFT code", "energy_above_hull_meV_per_atom": 0, "magnetic_order": "none"}, "notes_on_the_results": {"notes": ["Aligned by the mean electrostatic potential, HSE06's valence-band top lies 0.77 eV below r²SCAN's, and its conduction-band bottom 0.24 eV above r²SCAN's, whose gap is 4.85 eV with the supercell's settings. These values leave out spin–orbit coupling, which hardly changes the ground state's gap. Unless it is said below, a deep level stays put while those edges move, so its depth changes by that edge's shift.", "The formation energies and levels are from single points in our DFT code with r²SCAN, at the same k-point, on the structures that VASP relaxed: the perfect cell's and the defect's at charges of +1, 0 and −1, and also as the trapped electron distorts it. The elements' energies are our DFT code's too, as the chemical potentials are. The structures, the spins, the orbitals that decide which states count and the relaxation that follows a capture are VASP's. So are r²SCAN's own gap and band edges above.", "The level (+1/−1) takes more than one electron at once, but there the charge 0 lies 0.06 eV higher with its electron self-trapped (and its self-interaction taken out), so near that a negative U isn't shown.", "At a charge of +1, it has 9 O at 2.52 to 3.41 Å, where Ba had 12 O at 2.78 to 3.37 Å (of which 3 O are now 3.35 to 3.40 Å away), and lies 0.3 Å off the site. At a charge of −1, it has 10 O at 2.16 to 3.47 Å, where Ba had 12 O at 2.78 to 3.37 Å (of which 2 O are now 3.44 to 3.54 Å away), and one O atom has moved 1.2 Å towards the defect's site.", "The following capture's numbers are only for information, and aren't settled, since one of its two states is never stable. At a charge of 0 the defect can capture a hole from the valence-band top, which frees 4.39 eV. The atoms then move, by 2.1 amu^½ Å in mass-weighted distance, and give 1.45 eV to phonons, so the emission peaks at 2.94 eV. Of that relaxation, 0.35 eV is the correction for the cell's size, mostly for the ions' polarisation beyond it. The motion and its forces are only those within the cell. By the forces that set off that motion, the phonons' mean energy is 69 meV, and so the Huang–Rhys factor is 21. That makes the band 0.75 eV wide at half its height in the cold, and 0.80 eV at 300 K. The two states' parabolas cross 1.5 eV up, which is the classical barrier to capture without light. Any error in HSE06's gap passes into these energies. This capture is at the level (+1/0), 4.39 eV above the valence-band top and 1.47 eV below the conduction-band bottom. That isn't among the levels above, since the state at a charge of 0 misses being stable by 0.06 eV where it comes nearest. In that state the electron traps itself. 30% of its orbital is on one Sb, with 53% in all on six O nearby. The Sb's 6 bonds to O, of 1.98 to 2.02 Å, lengthen by between 0.11 and 0.14 Å.", "Where La has a partly filled d or f shell, its levels are less sure, since r²SCAN misplaces such a shell. Much of the conduction-band bottom lies on La, whose 4f levels r²SCAN misplaces, so the defect's levels are less sure than usual.", "With the Fermi level at the valence-band top, the formation energy is 2.15 eV at a charge of 0. By these runs that charge is never stable.", "O₂ is taken as no richer than at 1000 K and 1 bar, and all else is at 0 K. With the Fermi level less than 2.24 eV above the valence-band top its energy is below zero, so it would form until it had pushed the Fermi level back."]}, "run_times": {"this_property": ["Our DFT code, r²SCAN single point, 6 runs: from 7 s (10 atoms, 4×4×4 k-mesh) to 48 s (60 atoms, 1 k-point, charged cell) on 4 vCPUs, summing to 2.9 min.", "Our DFT code, HSE06 single point with band energies (10 atoms, 3×3×3 k-mesh, bands at 1 k-point): 16 s on 16 vCPUs (AMD EPYC).", "Our DFT code, r²SCAN single point with band energies, 2 runs (10 atoms, 5×5×5 k-mesh): 8 s (bands at 16 k-points) and 10 s (bands at 4 k-points) on 4 vCPUs.", "Our DFT code, r²SCAN DFPT Γ-point phonons, permittivity and Born charges with their ground state (10 atoms, 4×4×4 k-mesh, further k-points of its own for the field's response): 22 s on 16 vCPUs (AMD EPYC).", "pydefect, finite-size charge corrections, 20 runs: 2 to 4 s each on 4 vCPUs, summing to 52 s.", "Its runs, timed or not, include those on the perfect crystal, and any on an element, but not those behind its hull of competing phases."]}}